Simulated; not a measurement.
{"formula": "Na3Ba2PaS6", "space_group": "C2/m", "property": "Bader charges", "method": {"name": "r²SCAN+rVV10, with Bader's analysis of the density", "program": "our DFT code", "known_error": "In our tests on over 100 crystals, our DFT code's and VASP's mean charges of an element differed by 0.01 e in the median, and by about 0.3 e at most, in perchlorates, where our DFT code's match a calculation with all the electrons."}, "notes": ["A Bader charge is not an oxidation state: in a salt it's usually smaller, and in an alloy it also counts how the atoms share the space.", "Our own script averages the atoms' charges, and gives any maximum of the density on a bond between two like atoms of a non-metal or metalloid to those atoms.", "The values leave out spin–orbit coupling.", "The remaining notes are on the crystal's structure and ground state.", "Few compounds of Pa have been made, so a missing competing phase is likelier than usual.", "The gap in r²SCAN+rVV10 is typically 20 to 30% too narrow, by our tests.", "With spin–orbit coupling a gap in r²SCAN+rVV10 is usually too narrow, so it needn't be nearer the real one than the gap without."], "values": {"mean_charges_e": {"Na": 0.87, "Ba": 1.46, "Pa": 2.36, "S": -1.31}, "mean_basin_volumes_Å3": {"Na": 10.2, "Ba": 26.8, "Pa": 18.8, "S": 36.0}}, "structure": {"cell": {"a": 7.513, "b": 13.114, "c": 6.945, "beta": 111.31}, "sites": [["Na", "2a", 0, 0, 0], ["Na", "4g", 0, 0.3441, 0], ["Ba", "4h", 0, 0.1684, 0.5], ["Pa", "2d", 0, 0.5, 0.5], ["S", "4i", 0.2843, 0, 0.7286], ["S", "8j", 0.225, 0.3556, 0.7441]], "relaxed_in": "r²SCAN+rVV10", "starting_structure": "a calculated one from the Alexandria database"}, "ground_state": {"method": "r²SCAN+rVV10", "program": "our DFT code", "energy_above_hull_meV_per_atom": 25, "magnetic_order": "none"}, "run_times": {"this_property": ["Our DFT code, r²SCAN+rVV10 single point with Bader charges (12 atoms, 135 k-points): 15 s on 16 vCPUs (Intel Xeon)."]}}